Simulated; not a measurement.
{"formula": "K2PdBr6", "space_group": "Fm-3m", "property": "band gap", "method": {"name": "HSE06, without phonons or spin–orbit coupling, but for the values that name the coupling", "program": "dft", "known_error": "In our tests on nine compounds of Pd, Pt or Ir without moments, none an oxide, fluoride or chloride, HSE06 missed the measured gap by 0.3 eV on average, either way."}, "structure": {"cell": {"a": 10.183}, "sites": [["K", "8c", 0.25, 0.25, 0.25], ["Pd", "4a", 0, 0, 0], ["Br", "24e", 0.2432, 0, 0]], "relaxed_in": "r²SCAN+rVV10", "starting_structure": "a calculated one from the Materials Project"}, "values": {"band_gap_eV": 1.19, "gap_type": "indirect, but nearly direct", "valence_top_at": "Γ", "conduction_bottom_at": "X", "least_direct_gap_eV": 1.22, "least_direct_gap_at": "X", "band_gap_with_spin_orbit_eV": 1.12}, "ground_state": {"method": "r²SCAN+rVV10", "program": "dft", "energy_above_hull_meV_per_atom": 0, "band_gap_eV": 0.49, "magnetic_order": "none"}, "notes_on_the_results": {"notes": ["The gap with spin–orbit coupling is HSE06's, less the 0.07 eV that the coupling takes from the gap in r²SCAN on this structure."]}, "run_times": {"this_property": ["HSE06 single point (9 atoms, 4×4×4 k-mesh): 13 s on 16 vCPUs (AMD EPYC).", "r²SCAN single point, 2 runs (9 atoms): 8 s (4×4×4 k-mesh) and 10 s (5×5×5 k-mesh) on 4 vCPUs (Intel Xeon).", "r²SCAN single point with band energies, 2 runs (9 atoms, 5×5×5 k-mesh): 9 s (bands at 33 k-points) and 10 s (bands at 6 k-points) on 4 vCPUs (Intel Xeon).", "r²SCAN+SOC single point with band energies (9 atoms, 4×4×4 k-mesh, with a search for the band edges over many further k-points): 7 s on 16 vCPUs (Intel Xeon).", "Together these used 7.8 vCPU-minutes.", "Of these, the runs added for a study of the band edges with spin–orbit coupling (methods run: r²SCAN, r²SCAN+SOC) used 4.3 vCPU-minutes.", "A calculation may also rest on runs that weren't added for it."]}}